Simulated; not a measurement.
{"formula": "MgNbIrZn", "space_group": "F-43m", "property": "Mössbauer parameters", "of": {"nucleus": "193Ir"}, "method": {"name": "r²SCAN", "program": "dft", "known_error": "In our tests its isomer shifts missed 7 measured ones by 0.12 mm/s on average, of a range of 2.5, but none was in an alloy."}, "notes": ["The parameters are for atoms at rest. They are calculated with harder PAW data than usual. Velocities are for the γ ray of 73 keV.", "The isomer shift is against Ir metal, from the density at the nucleus by a straight line that is fitted to the measured shifts of 7 sites. So few sites make the known error itself unsure, and five of them are complex ions, which we calculated in salts of our own choice.", "The values leave out spin–orbit coupling.", "The remaining notes are on the crystal's structure and ground state.", "In an intermetallic compound, boride, carbide or silicide of a transition metal, the gap in r²SCAN can be too wide as well as too narrow."], "values": {"sites": {"Ir": {"isomer_shift_mm_per_s": 1.46, "quadrupole_splitting_mm_per_s": 0}}}, "structure": {"cell": {"a": 6.298}, "sites": [["Mg", "4a", 0, 0, 0], ["Nb", "4b", 0.5, 0.5, 0.5], ["Ir", "4c", 0.25, 0.25, 0.25], ["Zn", "4d", 0.75, 0.75, 0.75]], "relaxed_in": "r²SCAN", "starting_structure": "a calculated one from the Open Quantum Materials Database"}, "ground_state": {"method": "r²SCAN", "program": "dft", "energy_above_hull_meV_per_atom": 50, "magnetic_order": "none"}, "notes_on_the_results": {"notes": ["By Löwdin's projections, Ir's d orbitals hold 8.19 electrons. These counts move charge from anions to cations, so they compare only between sites with like neighbours, and to about 0.03 electron."]}, "run_times": {"this_property": ["r²SCAN single point with electric field gradients (4 atoms, 9×9×9 k-mesh, 800 eV cutoff): 9 s on 4 vCPUs (AMD EPYC).", "r²SCAN single point (4 atoms, 9×9×9 k-mesh): 5 s on 4 vCPUs (AMD EPYC).", "Together these used 56 vCPU-seconds."]}}